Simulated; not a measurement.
{"formula": "Ru3Al2B2", "space_group": "Cmmm", "property": "phonon-limited electrical resistivity", "method": {"name": "Harmonic phonons and their coupling to the electrons by linear response in r²SCAN, without spin–orbit coupling, and then the Boltzmann equation, whose result our own script scales to the converged plasma energy", "program": "dft", "known_error": "In our tests it gave 0.35 to 1.6 times the measured resistivities of 37 compounds, and typically 0.85 times."}, "notes": ["The mesh of phonons stands for a supercell 12 Å wide. The electrons' smearing of 0.4 eV, with which the phonons were calculated, can hide a weak charge-density wave. For the sums over the Fermi surface, the phonons and their coupling were interpolated onto a much denser mesh.", "The resistivity that is given without an axis is the inverse of the conductivity's mean over directions, the mean free path is a mean too, and the plasma energy a root mean square.", "The mean free path isn't scaled to the converged plasma energy, and its convergence with the mesh for the Fermi surface wasn't checked. With an eighth of the points on the mesh for the Fermi surface, the resistivity comes out within 1%, and the wire's differs by under 1%. The full mesh's density of states is within 3% of the converged one. The phonons' own mesh wasn't refined. At q = (0, 1, 0), q = (0, 1, 0.5), q = (0.5, 0.5, 0) and q = (0.5, 0.5, 0.5) in the reciprocal axes of the cell that is given, where a distortion would double the primitive cell, the phonons are merely interpolated, so an instability there could be missed.", "In our tests on 20 superconductors, λ in r²SCAN was typically 1.5 times the value inferred from experiment."], "values": {"resistivity_300K_microohm_cm": 42, "resistivity_by_axis_300K_microohm_cm": {"a": 35, "b": 81, "c": 32}, "resistivity_rise_300K_percent_per_K": 0.37, "resistivity_77K_microohm_cm": 7.0, "resistivity_of_8nm_wire_along_best_of_three_axes_300K_microohm_cm": 50, "current_weighted_mean_free_path_300K_nm": 6.6, "drude_lifetime_300K_fs": 7.2, "electronic_thermal_conductivity_by_wiedemann_franz_300K_W_per_m_K": 18, "plasma_energy_eV": 4.0, "plasma_energy_by_axis_eV": {"a": 4.2, "b": 3.2, "c": 4.5}, "root_mean_square_fermi_speed_1e6_m_per_s": 0.44, "states_of_both_spins_at_fermi_level_per_eV_per_atom": 0.36, "electron_phonon_coupling_lambda": 0.98, "transport_electron_phonon_coupling": 0.9, "phonon_energy_below_which_half_of_the_transport_coupling_lies_meV": 14, "phonon_energy_below_which_half_of_the_resistivity_at_77K_lies_meV": 13}, "structure": {"cell": {"a": 3.022, "b": 17.645, "c": 2.921}, "sites": [["Ru", "2a", 0, 0, 0], ["Ru", "4i", 0, 0.1749, 0], ["Al", "4j", 0, 0.4211, 0.5], ["B", "4j", 0, 0.2779, 0.5]], "relaxed_in": "r²SCAN", "starting_structure": "a calculated one from the Materials Project"}, "ground_state": {"method": "r²SCAN", "program": "dft", "energy_above_hull_meV_per_atom": 81, "magnetic_order": "none"}, "notes_on_the_results": {"notes": ["In μΩ cm, the resistivity is 1207 times the transport coupling, λ_tr, over the square of the plasma energy in eV, times 0.94 for how fully 300 K excites the phonons, and times 0.67 for the rest: the current favours the states that scatter least, and the bands change within kT of the Fermi level. The rise with temperature and the value at 77 K are by Ziman's formula, which at 77 K lay 10 to 80% above the full Boltzmann equation in our tests.", "The wire is a square one along c, the best of three directions at right angles, whose walls scatter every electron diffusely. Wires in other directions may differ: in our two tests on cubic metals, they gave up to 7% more in NiAl, and about twice as much in ReO₃."]}, "run_times": {"this_property": ["r²SCAN single point, 2 runs (7 atoms): 5 s (120 k-points) and 10 s (1,152 k-points) on 4 vCPUs (AMD EPYC).", "r²SCAN relaxation (7 atoms, 528 k-points, 4 steps): 7 s on 16 vCPUs (AMD EPYC).", "r²SCAN DFPT electron–phonon coupling with its ground state, Boltzmann resistivity and Eliashberg equations (7 atoms, 540 k-points, 20-point q-mesh, 10,240-point fine k- and q-mesh): 18 min on 60 vCPUs (Intel Xeon).", "Together these used 18 vCPU-hours."]}}